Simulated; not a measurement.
{"title": "A matched pair for the selective deposition of Mo: Mo(PhEt)₂, with hexyne as the inhibitor, on Mo(110) and on Si₃N₄", "precursor": "Mo(PhEt)₂ [bis(ethylbenzene)molybdenum]", "inhibitor": "hexyne [3-hexyne]", "co-reactant": "H₂ [hydrogen]", "series": ["Selective deposition: each precursor, after hexyne [3-hexyne], on two surfaces. The first is bare Mo(110), and the second is amorphous Si₃N₄ with 4.3 NH₂ and 4.3 NH per nm²", "Selective deposition: Mo(PhEt)₂ [bis(ethylbenzene)molybdenum], after each inhibitor, on two surfaces. The first is bare Mo(110), and the second is amorphous Si₃N₄ with 4.3 NH₂ and 4.3 NH per nm²"], "method": "Plane-wave PAW DFT, on periodic slabs. Learned potentials quenched any glass and proposed the poses and paths, and r²SCAN+rVV10 refined the lowest, so it gives the structures, bond lengths and charges. The other functionals' energies are single points on those structures, with hybrids only where the slab has a gap. A lower pose or path may exist, and only a few sorts of first reaction were searched. On a layer those were up to three sorts at what is left of the surface, and one attack on the inhibitor.", "known_errors": "Such calculations failed our test of whether they predict a measured selectivity. A kinetic rule, which we fixed beforehand, turned their energies into a call of growth on one surface, on the other, or with no selectivity. It was right for 22 of 50 published cases (44%), where always saying “no selectivity” is right for 25. Of the 25 selective cases it got 6 and had 3 backwards, and it called 9 of the other 25 selective. Where all the functionals agreed it was right for 19 of 38. On 24 further cases it got 11, as does that same guess. This tests the slabs, the energies and that rule together, and says nothing of any one energy's accuracy. The simpler comparisons of rates that are given here weren't tested themselves, and neither they nor the methods' agreement should be read as a forecast of whether or where a film grows. Each surface is one small, ideal patch, which is taken to stay as it is. A rate is that of the most reactive site that was found, however scarce, so a face with few such sites can seem as reactive as one with many. Steps, grain boundaries, dirt, later reactions, the precursor's decomposition in the gas and the growth of nuclei are left out, so a ratio of first steps' rates isn't a film's selectivity. This method's transition states missed our check against measurements: r²SCAN+rVV10 put 18 of 19, mostly of small molecules on silicon and metals, lower against the gas than experiments do, and was off by 0.38 eV on average (76% of their mean size, or 3.7 decades in a rate at 250 °C), and rev-vdW-DF2 by 0.30 eV (59%). A second check judged r²SCAN+rVV10's mean errors by pass marks that we fixed beforehand. Its measurements are mostly of small molecules, and its desorptions mostly of weakly bound ones, near 200 K. The 55 free-energy barriers to desorption from metals were 22% off, mostly too high, which passes, but is no better than guessing one value for all (rev-vdW-DF2 was 30% off, mostly too low, and misses). Without Au and Ag r²SCAN+rVV10's error is 32%, which would miss. The 31 on bare oxides and graphite were 18% off, which passes (rev-vdW-DF2 was 29% off, and misses). The 20 prefactors of desorption were 1.5 decades off, mostly too high, which only just passes, but is no better than guessing one value for all. The 16 free-energy barriers to a first reaction on metals were 26% off, mostly too low, which misses (rev-vdW-DF2 was 26% off, mostly too low, and misses). The 14 free-energy barriers to a layer's decomposition on metals were 51% off, mostly too high, which misses, and is no better than guessing one value for all (rev-vdW-DF2 was 50% off, and misses). The worst was four times too high, in a perfect layer that left its fragments no free site, and 3 more layers gave no value. The 10 chances that a precursor reacts at a collision were 4.2 decades off, too high in 8, which misses, and is no better than guessing one value for all (rev-vdW-DF2 was 4.0 decades off, too high in 8, and misses). About half of those references are our estimates from the dose that saturates a face, whereas the calculation is for its best site. The 12 chances that H₂ or CH₄ reacts at a collision with a metal were 1.6 decades off, too high in 12, which passes (rev-vdW-DF2 was 1.0 decades off, too high in 10, and passes). The 43 full layers' densities were 27% off, which misses. On metals the outcome was right for 42 of 43 molecules that react on heating, and 18 of 27 that leave whole, which misses. Another 5 of its slowest cases hadn't ended. No rate was checked for a precursor of Mo, Ru or Hf, on a native oxide, or for any precursor on a layer. The Si₃N₄ slab isn't in its lowest form. The values here count from the slab as it was prepared, unless they say otherwise.", "definitions": "Energies are electronic ones, in eV, with no zero-point term. A binding energy, a top and a reaction energy count from the surface and the molecule apart, and are negative where they lie lower. A reaction's top is its highest saddle, or what stands in for one, and its products may lie higher still. Its barrier is that top above the whole molecule's bound state, as it's given. No barrier was searched between that state and the gas or a path's start, so the desorption barrier is taken as the binding's size. A reaction's values are those of the site where its path was followed, and its product may lie lower at another. A table of the fastest reaction's rates takes each method's own fastest at each temperature. But on a layer each reaction's way in from the gas was followed too, and gives the top where it's the harder step. A layer's loss counts from the intact layer, with any co-reactant apart. It's that of one of the better-held molecules, so a weaker one may go sooner, and the last ones later. A method that has no value for it is given r²SCAN+rVV10's in the fates. Those and the uptakes are a freshly dosed layer's, before any co-reactant. A star marks what is bound to the surface, and ·H a molecule or ligand that has taken up a hydrogen.", "rates": {"about": "Rates are by transition-state theory, from each named method's energies on r²SCAN+rVV10's structures, with a value for each temperature. The spread is the range of the methods' logarithms. rev-vdW-DF2 and optB88-vdW are close kin, so their agreement shows little. Gases are ideal, with their translation, rigid rotation, symmetry number and spin. Calculated vibrations are r²SCAN+rVV10's harmonic ones, of the whole molecule and of the surface's light atoms that it engages. A small imaginary one counts as real, and any under 50 cm⁻¹ is raised to that. Estimated vibrations come from a rule of ours, which turns a gas's rigid motions into soft vibrations and is fitted to calculated ones, so their prefactors are only typical ones. On 919 calculated states, most of them outside that fit, it misses the free energy's thermal part by 12% on average (about 13-fold in a rate at 280 °C), and by far more with bulky ligands, so it's shifted to match a like calculated state where there is one. For a bulky precursor that is bonded or reacting on an insulator's layer, that shift instead comes from fits of ours to how tightly its structure is held, made on about 4,000 calculated states. With each face left out in turn, they miss those states' thermal part by 5% on average (about threefold in a rate at 250 °C). They're less sure in the most crowded states, and at a top that is no saddle. On a conductor's layer the same fits are used, and are less sure, since they were made on insulators. They're corrected there by half of their mean miss on the clean face, for that precursor or else for others. Every site is taken to cover 0.2 nm², to match the calculated one, to ignore its neighbours and to trap each molecule that strikes it while it's empty. Desorption follows from that by detailed balance. “At once” marks a constant over kT/h, about 10¹³ s⁻¹, where this theory fails and no spread is given. A reaction's rate is how fast an unreacted site is converted for good, if that were its only reaction. A product can fall back until its by-product leaves, or until a further step uses it up, which is assumed to take a second. Only the time that a site spends unreacted is counted, so a rate can exceed that step's. A layer's group that leaves as a molecule counts as lost only once it's in the gas. An H atom that splits off an arriving molecule on a metal is assumed not to return. The rate includes the wait for a molecule, so it can't exceed the collisions, and methods that all reach that limit may still differ on the barrier. Tunnelling, other conformers and a weakly bound molecule's free gliding are left out, so the spread isn't the whole error. These are single steps on an ideal face, and not rates of growth.", "celsius": [150, 250, 350], "pressures_Pa": {"precursor": 10, "inhibitor": 100, "co-reactant": 100}}, "surfaces": {"Mo(110)": {"is": "bare Mo(110)", "work_function_eV": {"r²SCAN+rVV10": 4.74}}, "Si₃N₄": {"is": "amorphous Si₃N₄ with 4.3 NH₂ and 4.3 NH per nm²", "note": "This is one patch of 1.2 nm² of one glass, whose sites differ from each other and from other patches'. Its top has tetrahedra that share an edge, which may be unusually reactive.", "slab's_band_edges_from_the_vacuum_eV": {"r²SCAN+rVV10": {"highest_filled": -4.53, "lowest_empty": -0.76}, "HSE06-D3(BJ)": {"highest_filled": -5.15, "lowest_empty": -0.75}}}}, "inhibitor_on_the_clean_surfaces": {"Mo(110)": {"cell": "1.12 nm², 64 atoms before the gas, 3×3 k-points and 510 eV", "whole_molecule": {"held_by": "6 bonds between its C and the face's Mo", "shortest_distances_Å": {"its C to the face's Mo": 2.14}, "its_most_stretched_bond": "C–C, by 17%", "bader_charge_of_the_bound_molecule_e": -1.14, "binding_energy_eV": {"r²SCAN+rVV10": -4.51, "rev-vdW-DF2": -4.14, "optB88-vdW": -4.0, "spread": "0.51 eV (11%)"}, "vibrations": "calculated", "desorption": {"log10_prefactor_per_second_at_250_C": 18.9, "log10_rate_constant_per_second": {"r²SCAN+rVV10": [-34.8, -24.5, -17.6], "rev-vdW-DF2": [-30.3, -20.9, -14.5], "optB88-vdW": [-28.7, -19.6, -13.4], "spread": [6.1, 4.9, 4.2]}}}, "fastest_reaction_by_r²SCAN+rVV10_at_250_C": {"equation": "hexyne → C₆H₉* + H*, by C–H scission", "doubts": ["Some of these results are doubtful; see the notes after them."], "sort": "scission of one of its C–H bonds", "lengths_at_its_top_Å": {"C–H, parting": 1.64}, "bader_charge_of_the_gas's_atoms_at_its_end_e": -1.77, "barrier_eV": {"r²SCAN+rVV10": 0.53, "rev-vdW-DF2": 0.49, "optB88-vdW": 0.54, "spread": "0.05 eV (9%)"}, "top_eV": {"r²SCAN+rVV10": -3.98, "rev-vdW-DF2": -3.65, "optB88-vdW": -3.46, "spread": "0.52 eV (13%)"}, "reaction_energy_eV": {"r²SCAN+rVV10": -4.54, "rev-vdW-DF2": -4.16, "optB88-vdW": -4.0, "spread": "0.54 eV (12%)"}, "vibrations": "calculated", "log10_prefactor_per_second_at_250_C": 13.2, "notes_on_the_results": {"doubts": ["By r²SCAN+rVV10 at 250 °C its H could return within a second, so its rate holds only if that H is carried off.", "Its reaction energy is that of a lower form of the product, to which no way was calculated."]}}, "log10_rate_of_the_fastest_reaction_per_site_per_second": {"r²SCAN+rVV10": [5.5, 5.4, 5.4], "rev-vdW-DF2": [5.5, 5.4, 5.4], "optB88-vdW": [5.5, 5.4, 5.4], "spread": [0.0, 0.0, 0.0]}}, "Si₃N₄": {"cell": "1.16 nm², 105 atoms before the gas, 1×1 k-points and 510 eV", "whole_molecule": {"held_by": "no bond or hydrogen bond, going by distances", "shortest_distances_Å": {"its C to the face's H": 2.4}, "bader_charge_of_the_bound_molecule_e": 0.0, "binding_energy_eV": {"r²SCAN+rVV10": -0.74, "rev-vdW-DF2": -0.69, "optB88-vdW": -0.89, "HSE06-D3(BJ)": -0.83, "ωB97M-V": -0.82, "spread": "0.20 eV (27%)"}, "vibrations": "calculated", "desorption": {"log10_prefactor_per_second_at_250_C": 16.9, "log10_rate_constant_per_second": {"r²SCAN+rVV10": [9.3, 10.7, 11.7], "rev-vdW-DF2": [9.9, 11.2, 12.1], "optB88-vdW": [7.5, 9.3], "HSE06-D3(BJ)": [8.3, 9.9, 11.0], "ωB97M-V": [8.4, 10.0, 11.1]}}}, "fastest_reaction_by_r²SCAN+rVV10_at_250_C": {"equation": "N–H* + hexyne → N–(hexyne·H)*", "doubts": ["Some of these results are doubtful; see the notes after them."], "sort": "addition of the face's N–H across its C≡C bond", "lengths_at_its_top_Å": {"N–H, parting": 1.05, "H–C, forming": 1.93, "C–N, forming": 1.87}, "bader_charge_of_the_gas's_atoms_at_its_end_e": 0.39, "barrier_eV": {"r²SCAN+rVV10": 1.89, "rev-vdW-DF2": 1.79, "optB88-vdW": 1.88, "HSE06-D3(BJ)": 1.98, "ωB97M-V": 2.16, "spread": "0.37 eV (20%)"}, "top_eV": {"r²SCAN+rVV10": 1.15, "rev-vdW-DF2": 1.1, "optB88-vdW": 0.99, "HSE06-D3(BJ)": 1.15, "ωB97M-V": 1.34, "spread": "0.35 eV (30%)"}, "reaction_energy_eV": {"r²SCAN+rVV10": -1.73, "rev-vdW-DF2": -1.67, "optB88-vdW": -1.76, "HSE06-D3(BJ)": -1.84, "ωB97M-V": -1.67, "spread": "0.17 eV (10%)"}, "vibrations": "calculated", "notes_on_the_results": {"doubts": ["Its reaction energy is that of a lower form of the product, to which no way was calculated."]}}, "log10_rate_of_the_fastest_reaction_per_site_per_second": {"r²SCAN+rVV10": [-15.0, -12.3, -10.4], "rev-vdW-DF2": [-14.4, -11.8, -10.0], "optB88-vdW": [-13.1, -10.7, -9.0], "HSE06-D3(BJ)": [-15.0, -12.3, -10.4], "ωB97M-V": [-17.3, -11.8]}, "other_reactions": [{"equation": "hexyne → C₆H₁₀*, with new covalent bonds", "doubts": ["Some of these results are doubtful; see the notes after them."], "r²SCAN+rVV10": {"reaction_energy_eV": -1.77}, "notes_on_the_results": {"doubts": ["Bonds changed as its surface was relaxed, so that may differ from its description.", "Its reaction energy is that of a lower form of the product, to which no way was calculated."]}}]}}, "inhibitor_layers": {"Mo(110)": {"form": "a layer of C₆H₉ from hexyne, held by C–Mo bonds (hexyne → C₆H₉* + ½ H₂)", "molecules_in_the_cell": 5, "molecules_per_nm2": 3.3, "height_Å": 4.7, "bonds_to_the_face": {"C–Mo": {"for_each_molecule": 7.2, "mean_Å": 2.26}}, "share_of_the_face_hidden_from_above": 0.96, "widest_opening_from_above_Å": 0.9, "widest_opening_with_one_missing_Å": 2.6, "energy_of_adding_the_first_eV": {"r²SCAN+rVV10": -3.76, "optB88-vdW": -3.39}, "loss_by_H₂": {"equation": "C₆H₉* + H₂ → hexyne + H*", "doubts": ["Some of these results are doubtful; see the notes after them."], "top_eV": {"r²SCAN+rVV10": 0.5, "rev-vdW-DF2": 0.51, "optB88-vdW": 0.49, "spread": "0.02 eV (4%)"}, "note": "In r²SCAN+rVV10 its top is crossed far faster than this, and the rate is set by the escape of what leaves.", "reaction_energy_with_the_by_product_adsorbed_eV": {"r²SCAN+rVV10": -1.22, "rev-vdW-DF2": -1.0, "optB88-vdW": -1.0, "spread": "0.22 eV (18%)"}, "reaction_energy_with_the_by_product_in_the_gas_eV": {"rev-vdW-DF2": 1.67, "optB88-vdW": 1.59}, "vibrations": "calculated", "log10_rate_per_molecule_per_second": {"r²SCAN+rVV10": [-17.2, -10.0, -5.6], "rev-vdW-DF2": [-13.1, -7.2, -4.3], "optB88-vdW": [-11.5, -6.4, -3.7], "spread": [5.7, 3.6, 1.9]}, "notes_on_the_results": {"doubts": ["Its path passes through a minimum at -1.17 eV in r²SCAN+rVV10, and its rate includes the wait there, with another state's vibrations standing in for that minimum's.", "One of its bonds parts where no saddle was located, so its saddle is that of another stage.", "Its saddle is very loose, or another motion's.", "The layer is crowded, in that its weakest molecule gains 1.1 eV less than a lone one in r²SCAN+rVV10. Any one molecule's loss can relieve that, so a fast loss may only thin the layer."]}}}, "Si₃N₄": {"no_layer": "No layer was built, since by r²SCAN+rVV10 the whole molecule leaves within a second even at 100 °C, and no reaction that was found would leave a lasting product within an hour at 1 kPa and up to 400 °C."}}, "precursor_on_a_full_layer": {"Mo(110)": {"cell": "1.54 nm², with 163 atoms in the slab and its layer, 2×2 k-points and a cutoff of 510 eV", "not_searched": ["No attack on the inhibitor was searched, since none of the usual sorts suits it and this precursor."], "whole_molecule": {"held_by": "no bond or hydrogen bond, going by distances", "shortest_distances_Å": {"its Mo to an inhibitor's H": 3.23}, "height_of_its_Mo_above_the_undisturbed_layer's_highest_heavy_atom_Å": 3.2, "bader_charge_of_the_bound_molecule_e": 0.14, "binding_energy_eV": {"r²SCAN+rVV10": -0.84, "rev-vdW-DF2": -0.73, "optB88-vdW": -1.02, "spread": "0.29 eV (35%)"}, "vibrations": "estimated", "desorption": {"log10_prefactor_per_second_at_250_C": 18.4, "log10_rate_constant_per_second": {"r²SCAN+rVV10": [12.5], "rev-vdW-DF2": [11.1, 12.6, "at once"], "optB88-vdW": [7.6, 11.1]}}}, "fastest_reaction_by_r²SCAN+rVV10_at_250_C": {"equation": "Mo(PhEt)₂ → C₁₆H₁₉Mo* + H*, by C–H scission", "doubts": ["Some of these results are doubtful; see the notes after them."], "sort": "scission of one of its C–H bonds", "lengths_at_its_top_Å": {"C–H, parting": 1.46}, "barrier_eV": {"r²SCAN+rVV10": 2.17, "rev-vdW-DF2": 2.24, "optB88-vdW": 2.28, "spread": "0.11 eV (5%)"}, "reaction_energy_eV": {"r²SCAN+rVV10": 0.4, "rev-vdW-DF2": 0.67, "optB88-vdW": 0.38, "spread": "0.29 eV (72%)"}, "vibrations": "estimated", "notes_on_the_results": {"doubts": ["By r²SCAN+rVV10 at 250 °C its H could return within a second, so its rate holds only if that H is carried off."]}}, "log10_rate_of_the_fastest_reaction_per_site_per_second": {"r²SCAN+rVV10": [-16.8, -14.1, -12.3], "rev-vdW-DF2": [-19.1, -16.0, -13.8], "optB88-vdW": [-13.5, -11.8]}}}, "precursor_on_a_layer_with_one_molecule_missing": {"Mo(110)": {"cell": "1.54 nm², with 148 atoms in the slab and its layer, 2×2 k-points and a cutoff of 510 eV", "not_searched": ["No attack on the inhibitor was searched, since none of the usual sorts suits it and this precursor.", "The products of scission of its Mo–PhEt bond didn't keep their bonds as DFT relaxed them."], "whole_molecule": {"held_by": "no bond or hydrogen bond, going by distances", "shortest_distances_Å": {"its H to an inhibitor's H": 2.12}, "height_of_its_Mo_above_the_undisturbed_layer's_highest_heavy_atom_Å": 2.6, "bader_charge_of_the_bound_molecule_e": 0.17, "binding_energy_eV": {"r²SCAN+rVV10": -0.85, "rev-vdW-DF2": -0.75, "optB88-vdW": -1.05, "spread": "0.30 eV (35%)"}, "vibrations": "estimated", "desorption": {"log10_prefactor_per_second_at_250_C": 18.4, "log10_rate_constant_per_second": {"r²SCAN+rVV10": [12.5], "rev-vdW-DF2": [10.8, 12.3, "at once"], "optB88-vdW": [7.2, 9.4, 10.8]}}}, "fastest_reaction_by_r²SCAN+rVV10_at_250_C": {"equation": "Mo(PhEt)₂ → C₁₆H₁₉Mo* + H*, by C–H scission", "doubts": ["Some of these results are doubtful; see the notes after them."], "sort": "scission of one of its C–H bonds", "lengths_at_its_top_Å": {"C–H, parting": 1.56}, "barrier_eV": {"r²SCAN+rVV10": 0.81, "rev-vdW-DF2": 0.87, "optB88-vdW": 0.97, "spread": "0.16 eV (20%)"}, "top_eV": {"r²SCAN+rVV10": -0.03, "rev-vdW-DF2": 0.11, "optB88-vdW": -0.09, "spread": "0.20 eV"}, "reaction_energy_eV": {"r²SCAN+rVV10": -1.31, "rev-vdW-DF2": -1.01, "optB88-vdW": -1.2, "spread": "0.30 eV (23%)"}, "vibrations": "estimated", "log10_prefactor_per_second_at_250_C": 12.4, "notes_on_the_results": {"doubts": ["By r²SCAN+rVV10 at 250 °C its H could return within a second, so its rate holds only if that H is carried off."]}}, "log10_rate_of_the_fastest_reaction_per_site_per_second": {"r²SCAN+rVV10": [-0.1, -0.5, -0.8], "rev-vdW-DF2": [-1.9, -2.0], "optB88-vdW": [0.5, 0.0, -0.4]}}}}